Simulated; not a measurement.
{"formula": "BiInO3", "space_group": "R3c", "property": "refractive index and optical absorption", "method": {"name": "r²SCAN with spin–orbit coupling, by independent particles, with the shift that would give HSE06's gap without the coupling, and without excitons, local fields or phonons", "program": "dft", "known_error": "In our tests it missed 15 measured gaps of compounds of Tl, Pb or Bi by 0.4 eV on average, mostly too low, and eight refractive indices were 4% too high."}, "notes": ["Each transition is smeared by 0.1 eV, which limits how well an onset is placed.", "The remaining notes are on the crystal's structure and ground state.", "With spin–orbit coupling a gap in r²SCAN is usually too narrow, so it needn't be nearer the real one than the gap without."], "values": {"refractive_index_at_long_wavelengths": 2.29, "electronic_permittivity": 5.27, "refractive_index_at_589_nm": 2.4, "refractive_index_at_589_nm_by_polarisation": {"across c": 2.43, "along c": 2.34}, "birefringence_at_long_wavelengths": 0.066, "birefringence_at_589_nm": 0.089, "abbe_number": 16, "onset_of_direct_absorption_at_1_per_μm_eV": 3.99, "onset_above_band_gap_eV": 0.16, "onset_of_direct_absorption_at_10_per_μm_eV": 3.99, "direct_absorption_at_589_nm_per_μm": 0, "efficiency_of_an_ideal_solar_cell_0.5_μm_thick_by_direct_absorption_percent": 0.0}, "structure": {"cell": {"a": 5.862, "c": 14.612}, "sites": [["Bi", "6a", 0, 0, 0], ["In", "6a", 0, 0, 0.2165], ["O", "18b", 0.0931, 0.3679, 0.2753]], "relaxed_in": "r²SCAN", "starting_structure": "a calculated one from the Alexandria database"}, "ground_state": {"method": "r²SCAN", "program": "dft", "energy_above_hull_meV_per_atom": 31, "magnetic_order": "none"}, "notes_on_the_results": {"notes": ["Every transition is moved up by 0.71 eV, which without the coupling would make the least direct gap 4.43 eV, as in HSE06. The coupling narrows r²SCAN's least direct gap by 0.44 eV, to 3.28 eV, which the shift makes 3.99 eV. It narrows r²SCAN's band gap by 0.43 eV, and the same change turns the 4.26 eV in HSE06 into 3.83 eV.", "Up to 11 eV, the mean ε₂, smoothed, has peaks of 6.5 at 4.3 eV, 7.3 at 5.7 eV and 5.9 at 7.1 eV.", "Without the coupling, by the same functional and shift, absorption would reach 1 per μm at 4.43 eV, which is 0.17 eV above its band gap of 4.26 eV; the index at 589 nm would be 2.34; the Abbe number would be 19.7; a film's efficiency would be 0.0%.", "The remaining notes are on the crystal's structure and ground state.", "Without spin–orbit coupling, a wide gap in r²SCAN of an oxide of Bi is typically within about 10% of the measured edge of absorption."]}, "run_times": {"this_property": ["r²SCAN single point (10 atoms, 4×4×4 k-mesh): 5 s on 4 vCPUs (AMD EPYC).", "HSE06 single point with band energies (10 atoms, 50 k-points, bands at 4 k-points): 18 s on 16 vCPUs (AMD EPYC).", "r²SCAN+SOC single point with band energies (10 atoms, 4×4×4 k-mesh, with a search for the band edges over many further k-points): 11 s on 16 vCPUs (AMD EPYC).", "r²SCAN+SOC single point with independent-particle optics (10 atoms, 196 k-points, 12,544-point k-mesh for the optics, 64 empty bands): 18 min on 32 vCPUs (AMD EPYC).", "r²SCAN single point with independent-particle optics (10 atoms, 196 k-points, 12,544-point k-mesh for the optics, 32 empty bands): 4.2 min on 16 vCPUs (AMD EPYC).", "r²SCAN single point with independent-particle optics (10 atoms, 5×5×5 k-mesh, 32 empty bands): 5.1 min on 4 vCPUs (AMD EPYC).", "Together these used 11 vCPU-hours."]}}